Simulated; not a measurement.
{"formula": "EuS", "space_group": "Fm-3m", "property": "the elastic constants, and the bulk, shear and Young's moduli", "method": {"name": "small strains, starting from the crystal as relaxed in BLYP", "program": "our DFT code", "run_in": "BLYP", "as_run": ["Our DFT code strained the relaxed crystal, in BLYP."], "in_general": "The cell is strained slightly along each independent direction, its atoms are relaxed, and the elastic constants are read from the stresses, in the ground state's own method and magnetic order. The moduli are Hill's means for a dense polycrystal at 0 K. They say how a perfect crystal gives at first, and nothing of when it yields or breaks. Our DFT code, VASP or ABINIT gives the forces and stresses, and our own scripts fit the constants to them. Outside our DFT code they also relax the atoms, and they correct VASP's stress for its cutoff.", "caveats": ["The ground state's runs didn't search the filling of the open d or f shell, so a state of lower energy, perhaps with a gap, may have been missed."]}, "notes": ["Our DFT code strained the relaxed crystal, in BLYP."], "structure": {"cell": {"a": 5.989}, "sites": [["Eu", "4a", 0, 0, 0], ["S", "4b", 0.5, 0.5, 0.5]], "relaxed_in": "BLYP", "starting_structure": "a measured one from the Crystallography Open Database"}, "values": {"bulk_modulus_in_GPa": 45, "shear_modulus_in_GPa": 35, "Young's_modulus_in_GPa": 84}, "notes_on_the_results": {"notes": ["Elastic constants in GPa (atoms relaxed under strains of about 2%): C₁₁ = 110, C₁₂ = 12.8, C₄₄ = 28.3.", "A polycrystal, by Hill's mean: bulk modulus 45.3 GPa, shear modulus 35.3 GPa, Young's modulus 84.0 GPa, Poisson's ratio 0.19."]}, "run_times": {"this_calculation": ["Our DFT code, BLYP relaxation in a fixed cell for the elastic constants, 2 runs (2 atoms, 19×19×19 k-mesh, spin-polarised, 1 step): 14 to 54 s each on 16 vCPUs (Intel Xeon).", "Our DFT code, BLYP relaxation in a fixed cell for the elastic constants (2 atoms, 19×19×19 k-mesh, spin-polarised, 1 step): 14 s on 4 vCPUs (Intel Xeon).", "Together these used 19 vCPU-minutes."]}}